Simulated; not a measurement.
{"material": "amorphous Si₈₃Ca₁₇ oxide", "family": "silicate glasses and oxynitrides", "design": {"base": "Si", "second": "Ca", "second_percent": 17, "third": null, "third_percent": 0, "fourth": null, "fourth_percent": 0, "nitrogen": 0}, "nominal_atomic_percent": {"Ca": 6.01, "O": 64.66, "Si": 29.33}, "method": "The learned potential PET-MAD-S 1.6 cooled 6 melts of about 99 atoms (starting temperature 3900 to 4400 K) at 85 to 97 K/ps, with its pressure corrected to DFT's, to 45% of their starting temperature, and then to 300 K in a few ps. r²SCAN+rVV10 then relaxed each glass's atoms and volume at 0 K. Springs kept the hot anions from pairing. So fast a quench leaves more disorder than a real glass has, and the composition may really crystallise or unmix. VASP then calculated the cells in r²SCAN+rVV10 at one k-point, without spin. A cell counts as relaxed if no force is over 0.15 eV/Å. A learned potential proposes how the ions follow a strain or a field, and directions in which it slides are pinned. That can leave one cell's modulus a fifth too high. The moduli are Voigt's averages, an upper bound. Neighbours are counted within 1.32 times the cation's usual distance to its three nearest anions, and their means are over the cations. The mean bond length averages each kind of bond's median. The formation energy is from the elements' crystals and molecules, whose runs had their own cutoff and k-meshes, with no correction. The electrons' responses are plain r²SCAN's. The spectrum is of independent electrons on a finer mesh, with the empty bands raised by HSE06's shift. Tauc's line is fitted where α is 30,000 to 200,000 per cm, and no gap is given where it ends well below the cells' lowest transitions. The index is at 633 nm, from ε∞ in a finite field, with that spectrum's dispersion.", "check_against_measurements": {"summary": "Against measurements on dense films and bulk glasses of oxides and oxynitrides, this method's mean error, and its root-mean-square error in a change, were: density 1% low and 5% (45 cases); Young's modulus 18% low and 21% (29 cases); index 1% high and 3% (34 cases); dielectric constant κ 3% low and 37% (76 cases); Tauc gap 13% low and 23% (31 cases, and 1 with no value). Over amorphous materials of all sorts, they were 1% high and 2% for 50 bond lengths, and 1% high and 13% for 53 coordination numbers. No formation energy or thermal conductivity was compared.", "properties": {"density": {"bar": "met", "least_change_taken_as_resolved": "12%"}, "Young's modulus": {"bar": "missed, with an error in a change of 21% (23% among films), against a bar of 11% and 64% for predicting no change", "least_change_taken_as_resolved": "26%"}, "refractive index": {"bar": "missed, with an error in a change of 4.1% among films, against a bar of 3.5% and 19% for predicting no change", "least_change_taken_as_resolved": "7%"}, "dielectric constant κ": {"bar": "missed, with an error in a change of 37% (45% among films), against a bar of 15% and 90% for predicting no change", "least_change_taken_as_resolved": "57%"}, "Tauc gap": {"bar": "missed, with an error in a change of 23%, against a bar of 9% and 39% for predicting no change", "least_change_taken_as_resolved": "26%"}, "mean bond length": {"bar": "missed, with an error in a change of 2.7% among films, against a bar of 2% and 22% for predicting no change", "least_change_taken_as_resolved": "4%"}, "mean coordination number": {"bar": "missed, with an error in a change of 13% (15% among films), against a bar of 10% and 69% for predicting no change", "least_change_taken_as_resolved": "17%"}}}, "density_g_per_cm3": {"mean": 2.408, "standard_error": 0.036, "cells": 6}, "youngs_modulus_gpa": {"mean": 63.681, "standard_error": 1.735, "cells": 6}, "refractive_index": {"mean": 1.521, "standard_error": 0.013, "cells": 4}, "static_dielectric_constant": {"mean": 5.347, "standard_error": 0.269, "cells": 4}, "tauc_gap_ev": {"mean": 6.846, "standard_error": 0.103, "cells": 4}, "mean_coordination": {"mean": 4.271, "standard_error": 0.031, "cells": 6}, "mean_bond_length_angstrom": {"mean": 1.79, "standard_error": 0.007, "cells": 6}, "formation_energy_ev_per_atom": {"mean": -3.032, "standard_error": 0.007, "cells": 6}, "reuss_lower_bound_on_youngs_modulus_gpa": 55.816, "neighbours": {"Ca": {"O": {"number": 5.5, "median_distance_angstrom": 2.378}}, "O": {"Ca": {"number": 0.516, "median_distance_angstrom": 2.378}, "Si": {"number": 1.82, "median_distance_angstrom": 1.623}}, "Si": {"O": {"number": 4.017, "median_distance_angstrom": 1.623}}}, "spectrum": {"note": "Near and below the gap it includes the defect states that so fast a quench leaves.", "photon_energy_ev": [5.8, 6.3, 6.8, 7.3, 7.8, 8.3, 8.8, 9.3, 9.8], "epsilon_2": [0.007, 0.017, 0.042, 0.091, 0.176, 0.351, 0.617, 0.953, 1.244]}, "notes_on_the_results": {"remarks": ["HSE06's highest filled and lowest empty levels at Γ, which may be a defect's, lie 5.65, 5.21, 5.06, 6.45 eV apart in the cells. It puts the six levels on each side of the gap 1.15 eV further apart, on average, than r²SCAN does.", "Tauc's line is fitted to the cells' mean r²SCAN spectrum of independent electrons, raised by that much, where α is 30,000 to 200,000 cm⁻¹. α first reaches 10,000 cm⁻¹ at 6.90 eV and 100,000 cm⁻¹ at 8.50 eV.", "The cells' own indices are 1.521, 1.546, 1.531, 1.486, and those cells' mean density is 2.419 g/cm³."]}, "run_times": ["melt and quench on the learned potential PET-MAD-S 1.6 (with VASP's single points, to correct its pressure), 6 runs (99 atoms): 3,987 to 6,959 s each on 4 vCPUs (AMD EPYC, Intel Xeon).", "r²SCAN+rVV10 relaxation in VASP, 6 runs (99 atoms): 651 to 2,117 s each on 16 vCPUs (AMD EPYC).", "r²SCAN response to a field in VASP, 4 runs (99 atoms): 923 to 2,072 s each on 16 vCPUs (AMD EPYC, Intel Xeon).", "r²SCAN+rVV10 force constants in VASP, 4 runs (99 atoms): 530 to 941 s each on 16 vCPUs (AMD EPYC).", "r²SCAN+rVV10 elastic constants in VASP, 6 runs (99 atoms): 702 to 1,274 s each on 16 vCPUs (AMD EPYC, Intel Xeon).", "HSE06 levels in VASP, 4 runs (99 atoms): 124 to 214 s each on 16 vCPUs (AMD EPYC).", "r²SCAN optical spectrum in VASP, 4 runs (99 atoms): 613 to 824 s each on 16 vCPUs (AMD EPYC).", "r²SCAN response to a field in VASP (again, by damped steps, as the Born charges had missed their sum rule) (99 atoms): 1,522 s on 16 vCPUs (AMD EPYC)."]}